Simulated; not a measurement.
{"property": "XPS core-level shifts at a defect", "host": "wurtzite AlN", "formula": "AlN", "space_group": "P6_3mc", "defect": "Li on a site of Al next to a vacancy of N", "symbol": "Li_Al–v_N(-1)", "charge": -1, "series": ["Core-level shifts of Li in wurtzite AlN", "Core-level shifts of the host's atoms around a guest on a site of Al next to a vacancy of N in wurtzite AlN"], "method": "Every value is calculated by DFT, and not measured, in the plane-wave PAW program VASP 6.6.1. The cell has 160 sites, on a lattice from r²SCAN in our DFT code, with one mean-value k-point, a cutoff of 410 eV and the PAW files Al_GW, Li_GW and N. The start is the lowest state of this charge in an earlier search of many sites, shapes and spins, in r²SCAN and HSE06. Its relaxation is in the meta-GGA r²SCAN, as a closed shell. That state's bonds, charges and core levels are used to choose at most three atoms, within 5.5 Å of the defect. On that structure, r²SCAN, the screened hybrid HSE06 and the GGA PBEsol give each one's binding energy as the difference of two total energies (ΔSCF), without and with a whole core hole. Its electron leaves the cell, the valence electrons relax, and the atoms and the other core electrons are held. The hole has no spin, and there is no spin–orbit coupling. Such an energy holds a constant of the PAW file, so only its shift is given, from a reference in the same supercell. Our own code aligns each cell with the perfect one by its far atoms' core levels, and takes out the potential of a charged defect's images, as Kumagai and Oba's point charges (Phys. Rev. B 89, 195205) in the crystal's calculated static permittivity. Bader charges are from critic2, with the smooth valence density summed in the whole density's basins, so they can differ from all-electron ones. The warm-ups start from neutral atoms' density, which in a charged cell draws a harmless warning from VASP's mixer (BRMIX).", "definitions": "A positive shift is to a higher binding energy. It's that between two peaks of one sample, with one Fermi level, in the limit of few defects. A defect that moves the Fermi level also moves all the peaks together, which isn't counted. A charged defect's own potential is counted, with no screening by free carriers or by a nearby defect of the other sign. The initial-state part is from the Kohn–Sham core level in the ground state, and the screening part is the rest, which is negative where the electrons screen the hole better than at the reference. The final state is the one that an SCF with a closed shell reached, and there are no satellites, widths or intensities. Few atoms lie beside a dilute defect, so a shift doesn't show that its peak could be seen. A small v is a vacancy.", "lab_check": "This method missed its lab check, whose mark was a mean miss of 25%. On 36 shifts of a host's atom with one or two known bonds changed, r²SCAN's mean miss was 0.63 eV, or 56% of the measured shifts' mean size (59% in HSE06 and 52% in PBEsol). Of the 34 that were measured at 0.3 eV or more, it gave 33 the right sign and 1 almost no shift, but it gave the smaller shift of Si–H in silicon the wrong sign. All are lines of O, C, Si, Ge or As, so no metal's line was checked, and none was measured at a lone defect in a bulk crystal. They are of the same bond at a surface, at an interface or in a film, where its strain, screening and charge differ. Our shift was too large in 13 of the 14 where our defect was charged (mostly O–H), and too small in 15 of the 22 where it was neutral. On 6 shifts between two forms of a guest, mostly in heavily doped or implanted samples, r²SCAN's mean miss was 2.55 eV (89%), with every sign right. Most of that miss is from two shifts in SiO₂ between forms of opposite charge, which it made about 2.5 times too large.", "known_error": "In our tests in r²SCAN, a cell about twice as large moved 35 shifts at 16 charged defects by a mean 0.02 eV (1.5% of their mean size) and at most 0.08, and 12 shifts at 6 neutral ones by a mean 0.04 eV (6%) and at most 0.15, at a deep defect in silicon. A cutoff of 600 eV with harder PAW files for the light elements moved 20 shifts by a mean 0.01 eV (0.7%). Like atoms' core levels in the perfect cells differ by up to 0.04 eV, and mostly by under 0.01, so a shift of under 0.1 eV means little. Searching 61 defects again, with three times the random moves, found a lower state at 7 of their 183 stable charges (4%).", "notes": ["Any electrons in the empty site are counted in its neighbours' Bader charges, and can be shared out unevenly among like atoms, so only their sum is reliable.", "In our tests on a few gas molecules, the frozen core of this PAW file for Al put two Al 2p shifts a mean 0.15 eV (12%) off all-electron ΔSCF's in PySCF."], "lines": [{"line": "Li 1s", "atom": "Li1", "which": "the defect's own Li", "neighbours_in_r²SCAN": "3 N at 1.97 to 1.99 Å", "Bader_charge_in_r²SCAN_e": 0.83, "against": "the line of Li_Al(-2) in the same crystal", "shift_eV": {"r²SCAN": 0.98, "HSE06": 0.98, "PBEsol": 0.94}, "agreement_between_methods": "The three methods agree on the sign. They span 0.04 eV, or 4% of their mean size.", "parts_in_r²SCAN_eV": {"initial_state": 1.06, "screening": -0.08}, "alignment_and_images_included_in_r²SCAN_eV": 0.38, "reference_sites_in_r²SCAN": [{"neighbours": "4 N at 2.02 to 2.06 Å", "Bader_charge_e": 0.83}]}, {"line": "N 1s", "atom": "N6", "which": "the N whose bonds the defect changes most, or one of several such, which is on or near a site of its own, 2.0 Å from the nearest part of the defect", "neighbours_in_r²SCAN": "3 Al at 1.82 to 1.83 Å and 1 Li at 1.97 Å", "Bader_charge_in_r²SCAN_e": -2.35, "against": "the line of N in the perfect crystal", "shift_eV": {"r²SCAN": -1.63, "HSE06": -1.64, "PBEsol": -1.55}, "agreement_between_methods": "The three methods agree on the sign. They span 0.09 eV, or 6% of their mean size.", "parts_in_r²SCAN_eV": {"initial_state": -1.56, "screening": -0.07}, "alignment_and_images_included_in_r²SCAN_eV": -0.51, "reference_sites_in_r²SCAN": [{"neighbours": "4 Al at 1.89 to 1.90 Å", "Bader_charge_e": -2.4}]}, {"line": "Al 2p", "atom": "Al3", "which": "the Al whose bonds the defect changes most, or one of several such, which is on or near a site of its own, 1.9 Å from the nearest part of the defect", "neighbours_in_r²SCAN": "3 N at 1.89 to 1.90 Å", "Bader_charge_in_r²SCAN_e": 1.81, "against": "the line of Al in the perfect crystal", "shift_eV": {"r²SCAN": -0.29, "HSE06": -0.21, "PBEsol": -0.24}, "agreement_between_methods": "The three methods agree on the sign. They span 0.08 eV, or 32% of their mean size.", "parts_in_r²SCAN_eV": {"initial_state": 0.16, "screening": -0.45}, "alignment_and_images_included_in_r²SCAN_eV": -0.51, "reference_sites_in_r²SCAN": [{"neighbours": "4 N at 1.89 to 1.90 Å", "Bader_charge_e": 2.4}]}], "structure_in_r²SCAN": {"shape": "One Li lies on a 4-fold site of Al, with 3 N at 1.97 to 1.99 Å. A 4-fold site of N is empty, 2.04 Å from the Li.", "largest_force_eV_per_Å": 0.03, "triplet_above_the_closed_shell_at_this_structure_and_k_point_eV": 3.24, "nearest_and_most_shifted_atoms": {"columns": "atom, x, y and z (Å from the defect's middle), Bader charge (e), and initial-state shift (eV; Al 2p, Li 1s and N 1s) from its own site in the perfect crystal, or for one of the defect's own atoms from its reference", "rows": ["Li1 -0.838 0.484 0.323 +0.83 +1.06", "Al2 2.373 0.386 0.248 +1.84 +0.14", "Al3 0.855 -2.250 0.246 +1.81 +0.16", "Al4 0.845 -0.489 -2.208 +1.93 +0.14", "N5 -2.371 -0.546 -0.350 -2.35 -1.54", "N6 -0.715 2.328 -0.351 -2.35 -1.56", "N7 -0.711 0.409 2.310 -2.36 -1.43", "Al8 -0.716 2.187 2.744 +2.40 -0.75", "Al9 -2.253 -0.474 2.744 +2.40 -0.74", "Al10 -3.806 0.401 0.263 +2.40 -0.78", "Al11 -2.251 3.098 0.264 +2.40 -0.79", "N12 -0.701 0.405 -2.787 -2.40 -0.31", "Al13 -2.272 -0.486 -2.175 +2.40 -0.74", "Al14 -0.716 2.212 -2.175 +2.40 -0.74", "N15 0.843 -2.266 2.144 -2.40 -0.24", "N16 2.382 0.402 2.147 -2.40 -0.25", "Al17 0.808 3.101 0.266 +2.40 -0.79", "Al18 -2.279 -2.251 0.267 +2.40 -0.78"]}, "references": {"Li_Al(-2)": "One Li lies on a 4-fold site of Al, with 4 N at 2.02 to 2.06 Å."}, "primitive_cell_Å": ["3.1071 0.0000 0.0000", "-1.5536 2.6908 0.0000", "0.0000 0.0000 4.9789"], "supercell_matrix": [[-4, 0, 0], [1, -2, 2], [2, 5, 0]], "nearest_image_Å": 12.4}, "run_times": ["r²SCAN relaxation in VASP, with core levels and a triplet's single point, 2 runs (159 to 160 atoms): 578 to 675 s each on 16 vCPUs (AMD EPYC).", "r²SCAN relaxation of the perfect cell in VASP, with core levels (160 atoms): 205 s on 16 vCPUs (AMD EPYC).", "r²SCAN single point in VASP, and its Bader charges in critic2, 3 runs (159 to 160 atoms): 245 to 417 s each on 16 vCPUs (AMD EPYC, Intel Xeon).", "r²SCAN single points without a core hole and with each, in VASP, from a semilocal warm-up, 4 runs (159 to 160 atoms): 252 to 616 s each on 16 vCPUs (AMD EPYC).", "HSE06 single point without a core hole, in VASP, from a semilocal warm-up, 3 runs (159 to 160 atoms): 433 to 627 s each on 16 vCPUs (AMD EPYC, Intel Xeon).", "HSE06 single point with a core hole, in VASP, from a semilocal warm-up, 6 runs (159 to 160 atoms): 383 to 684 s each on 16 vCPUs (AMD EPYC, Intel Xeon).", "PBEsol single points without a core hole and with each, in VASP, from a semilocal warm-up, 4 runs (159 to 160 atoms): 89 to 304 s each on 16 vCPUs (AMD EPYC, Intel Xeon).", "PBEsol single point without a core hole, in VASP, from a semilocal warm-up (160 atoms): 59 s on 16 vCPUs (Intel Xeon)."]}